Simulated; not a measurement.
{"fragment": "H", "formula": "H", "covered_by": "Si*, 12 in the cell, or 10.4 a nm²", "face": "NiSi₂(111)", "about": "Part of a network of reactions for the thermal atomic layer deposition of NiSi2 on itself. The slab was cut from the crystal at rev-vdW-DF2's lattice (a = 5.437 Å), and is 10.9 Å thick, with its lowest 50% of atoms held and Si outermost. In rev-vdW-DF2 it had the lowest surface energy of 18 endings of 9 low-index faces that aren't polar, each in its smallest cell, at chemical potentials midway between those of the film's equilibria with its two neighbouring solids. In rev-vdW-DF2's tests of this slab with Cl, CO and an adatom, a finer k-mesh than the energies' moved an energy of adsorption by up to 0.02 eV (2.5%), a wider cell (where the site was the same) by 0.009 eV (1.1%), and more held layers by 0.01 eV (1.2%), where the percentages are of those energies' mean size.", "method": "Plane-wave PAW DFT in our DFT code. rev-vdW-DF2 made the structures and vibrations, from starts that learned potentials proposed, and r²SCAN+rVV10, optB88-vdW and RPBE are single points on those structures. optB88-vdW is close kin to rev-vdW-DF2, so their agreement shows little. RPBE has no dispersion, so it binds large fragments too weakly, to the slab and to each other. A star marks what is adsorbed. Energies are electronic, with no zero-point energy unless they say so. PET-MAD ran with D3 dispersion. The slab is Ni36Si72, with its lowest 54 atoms held, in a cell of 1.15 nm² by 27.5 Å, with a dipole correction. Its k-mesh is 2×2 shifted for structures and 3×3 shifted for energies, which are extrapolated from a Gaussian smearing of 0.2 eV. Each energy had a search for lower electronic states. rev-vdW-DF2's also tested for a magnet, and the other methods have spin only where it found one. In a bond or a structure the slab's atoms are marked (s) and the layer's (l), and z is from the slab's highest atom under the layer alone. Atoms count as bonded within 1.22 times the sum of their covalent radii plus 0.1 Å, and hollows of different stacking aren't told apart. Wavenumbers are with the slab held still, so by the reduced mass the stretch of a bond to one of its atoms is too low, by up to about half where that atom is much the lighter. The layer is held still too, so the stretch of a heavy atom's bond to one of its light atoms can be several times too low. The layer serves as the surface. Its atoms stay near their places in the lowest arrangement found in which all touch the slab, and none of the slab's moves by over about 1.8 Å. Each energy is taken against that layer alone. Whatever the equation names is added to the whole layer. Whether such a layer would form, or last at a process's temperature, isn't tested here.", "the_layer_alone_in_rev-vdW-DF2": {"copies_by_their_bonds": {"Si to 1 Si": 6, "Si to 1 Ni and 3 Si": 3, "Si to 1 Ni and 1 Si": 3}, "contacts_of_bonding_length_between_copies": {"Si–Si": 15}}, "known_errors": ["Against 9 binding energies of H, O and small molecules on Ru, Rh and Ir, derived from measurements, the mean absolute error was 0.33 eV (29% of the mean size) in rev-vdW-DF2, 0.49 (43%) in r²SCAN+rVV10, 0.33 (29%) in optB88-vdW and 0.29 (25%) in RPBE. In rev-vdW-DF2, all of them were too strong. RPBE's error is mostly that of NH₃ and two alkanes, which it binds too weakly or not at all. In rev-vdW-DF2, 7 differences between them of over 0.2 eV (0.61 on average) were 25% off, and 100% had the right sign. So rev-vdW-DF2 missed our pass mark (0.2 eV and 25%, with differences under 50% off and 85% right in sign). Trends between faces are barely tested. No measured case had a halogen, a precursor or a large ligand, or was on Mo or a compound.", "That check is of clean faces. Among spectators only two values were checked, water's binding among O on Ru and CO's barrier to burning among O on Rh (with 0.44 of a layer, against the measured 0.5), and the mean absolute error was 0.18 eV (20% of the mean size) in rev-vdW-DF2, 0.33 (37%) in r²SCAN+rVV10, 0.18 (21%) in optB88-vdW and 0.27 (30%) in RPBE. These are too few for a pass.", "A lower arrangement may exist. A fragment that is no step's reactant has seldom had such a start.", "Of 161 random states and tops on covered faces, a search twice as long from another seed found one lower by over 0.1 eV for 29 (18%), by 1.12 eV at most, and only a higher one for 25. It found one for 1 of the 2 that had none.", "In 14 random cases with no spin in the narrower cells, VASP's r²SCAN+rVV10 gave the saddles' heights over their two ends within 0.008 eV of this program's on average (1.0% of their mean size), and 0.04 eV at worst."], "search": "The learned potential PET-MAD relaxed 32 starts. Another learned potential relaxed the lowest again, with more starts. DFT relaxed 2 of the proposed structures.", "reaction": "0.5 H2(g) → H*", "its_energy_eV": {"covered": {"rev-vdW-DF2": -0.56, "r²SCAN+rVV10": -0.69, "optB88-vdW": -0.58, "RPBE": -0.51, "range": "0.18 eV, 31% of their mean size (0.13 eV without RPBE)", "signs": "agree"}, "clean": {"rev-vdW-DF2": -0.28, "r²SCAN+rVV10": -0.42, "optB88-vdW": -0.3, "RPBE": -0.22}}, "rise_from_the_clean_face_eV": {"rev-vdW-DF2": -0.27, "r²SCAN+rVV10": -0.27, "optB88-vdW": -0.28, "RPBE": -0.29, "range": "0.02 eV, 7% of their mean size (0.01 eV without RPBE)", "signs": "agree"}, "in_rev-vdW-DF2": {"bonded": "H to 1 Si", "bonded_on_the_clean_face": "H to 1 Si", "bonds_to_the_slab_Å": {"H1–Si(l)": [1.5]}, "bader_charge_e": -0.61, "work_function_eV": {"the_layer_alone": 4.8, "with_it": 4.67}, "wavenumbers_cm-1": "484 560 2054", "structure_Å": "H1 0.00 0.00 3.27; Si(l) 0.00 0.97 2.12"}, "run_times": ["a search for a fragment's layers with the learned potential PET-MAD (129 atoms): 3,088 s on 16 vCPUs (AMD EPYC).", "anneals by molecular dynamics, and relaxations with a learned potential, and not DFT (120 atoms): 154 s on one shared H100.", "relaxations with a learned potential, and not DFT, 2 runs (120 to 121 atoms): 1 to 5 s each on one shared H100.", "rev-vdW-DF2 relaxation of a slab in our DFT code, 7 runs (120 to 121 atoms): 58 to 207 s each on 16 vCPUs (AMD EPYC, Intel Xeon).", "rev-vdW-DF2 single point on a slab in our DFT code, with a search for lower electronic states, 3 runs (120 to 121 atoms): 66 to 593 s each on 16 vCPUs (AMD EPYC, Intel Xeon).", "a search for a fragment's poses with the learned potential PET-MAD (121 atoms): 144 s on 16 vCPUs (AMD EPYC).", "r²SCAN+rVV10 single point on a slab in our DFT code, with a search for lower electronic states, 2 runs (120 to 121 atoms): 190 to 232 s each on 16 vCPUs (AMD EPYC, Intel Xeon).", "optB88-vdW single point on a slab in our DFT code, with a search for lower electronic states, 2 runs (120 to 121 atoms): 105 to 112 s each on 16 vCPUs (AMD EPYC, Intel Xeon).", "RPBE single point on a slab in our DFT code, with a search for lower electronic states, 2 runs (120 to 121 atoms): 49 to 62 s each on 16 vCPUs (AMD EPYC).", "rev-vdW-DF2 force constants of an adsorbate by finite differences in our DFT code (121 atoms): 266 s on 16 vCPUs (Intel Xeon)."]}